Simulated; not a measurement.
{"material": "PtTeSe on Mo₀.₇₅W₀.₂₅Te₂", "family": "stacked monolayers of transition-metal dichalcogenides", "design": {"first": "Mo0.75W0.25Te2", "second": "PtTeSe"}, "what": "The band offsets of one monolayer on another. The barrier for an electron is the second sheet's conduction edge less the first's, and for a hole the first's valence edge less the second's. Where a sheet's two faces are of different elements, the one named last faces the other sheet. A polar sheet's free structure may be given either way up. No sheet's stability was tested. Structures are Cartesian, in Å.", "method": "Each free sheet is relaxed in r²SCAN+rVV10 within its structure type, after a rough relaxation in PBEsol. Its band edges against the vacuum are HSE06's, with r²SCAN's shift by spin–orbit coupling. A slightly strained common cell, relaxed in r²SCAN+rVV10, adds the dipole that joining makes. It stands for a twisted or incommensurate stack, on which the spacing and binding depend. The sheets' mixing of states and screening of each other are left out, as are excitons, and an alloy is one ordered cell. All is in VASP, without spin polarisation.", "check_against_measurements": {"summary": "Five measured barriers for electrons, all between dichalcogenides of Mo, W or Pt, were missed by 0.07 eV on average, and the difference between two that share a sheet by 0.13 eV, against 0.29 for predicting no change. Three are differences of excitons' energies that neglect their binding, so are probably too small (Baranowski 2017, Catanzaro 2023, Zhao 2024), one is converted from a valence offset (Li 2021, with Goryca 2019's gaps), and the only one from tunnelling spectra was missed by 0.26 eV (Zhang 2025). No polar sheet, no sheet of Zr, Hf or Pd, and no gap or binding energy was checked.", "properties": {"barrier for electrons": {"bar": "missed, with only five measured junctions and four independent changes, where it asks for six of each (their error in a change was 0.13 eV, against 0.29 for predicting none)", "least_change_taken_as_resolved": "0.3 eV"}}, "failed": {"barrier for holes": "an error in a change of 1.12 eV, against a bar of 0.35 and 1.07 for predicting no change, mostly through three doubtful measurements among nine"}}, "warnings": ["The telluride alloy is in its prismatic form. Grown crystals with over about 8% of W are distorted semimetals instead (Rhodes et al., arXiv:1610.02480)."], "first": {"name": "Mo0.75W0.25Te2", "formula": "Mo3WTe8", "structure_type": "trigonal prisms, with the metals ordered in a 2×2 cell", "edges_against_the_facing_vacuum_eV": {"r2SCAN": {"valence": -4.986, "conduction": -3.826}, "HSE06": {"valence": -5.167, "conduction": -3.675}, "HSE06_with_spin_orbit_shift": {"valence": -5.002, "conduction": -3.675}}, "edges_in_this_cell's_zone": ["K", "K"], "gap_eV": 1.328, "least_direct_gap_eV": 1.328, "vacuum_rise_from_far_to_facing_side_eV": 0.0, "before_relaxing": {"symbols": ["Te", "Mo", "Te", "Te", "Mo", "Te", "Te", "Mo", "Te", "Te", "W", "Te"], "cell": [[7.1788, 0.0, 0.0], [-3.5894, 6.217023, 0.0], [0.0, 0.0, 17.58497]], "positions": [[0.0, 2.072341, 7.0], [0.0, 0.0, 8.792485], [0.0, 2.072341, 10.58497], [-1.7947, 5.180853, 7.0], [-1.7947, 3.108512, 8.792485], [-1.7947, 5.180853, 10.58497], [3.5894, 2.072341, 7.0], [3.5894, 0.0, 8.792485], [3.5894, 2.072341, 10.58497], [1.7947, 5.180853, 7.0], [1.7947, 3.108512, 8.792485], [1.7947, 5.180853, 10.58497]]}, "relaxed": {"symbols": ["Te", "Mo", "Te", "Te", "Mo", "Te", "Te", "Mo", "Te", "Te", "W", "Te"], "cell": [[7.085791, 0.0, 0.0], [-3.542896, 6.136475, 0.0], [0.0, 0.0, 17.594649]], "positions": [[-0.000804, 2.045028, 7.001864], [-3.540286, 6.134969, 8.797324], [-0.000804, 2.045028, 10.592785], [-1.771448, 5.113729, 7.0], [-1.771448, 3.071251, 8.797324], [-1.771448, 5.113729, 10.594649], [3.543699, 2.045028, 7.001864], [-0.00261, 6.134969, 8.797324], [3.543699, 2.045028, 10.592785], [1.771448, 5.114657, 7.001864], [1.771448, 3.068238, 8.797324], [1.771448, 5.114657, 10.592785]]}}, "second": {"name": "PtTeSe", "formula": "PtTeSe", "structure_type": "octahedra, like CdI₂", "edges_against_the_facing_vacuum_eV": {"r2SCAN": {"valence": -5.848, "conduction": -4.722}, "HSE06": {"valence": -5.997, "conduction": -4.565}, "HSE06_with_spin_orbit_shift": {"valence": -5.727, "conduction": -4.596}}, "edges_in_this_cell's_zone": ["Γ", "0.82 Å⁻¹ from Γ"], "gap_eV": 1.131, "least_direct_gap_eV": 1.656, "vacuum_rise_from_far_to_facing_side_eV": 0.883, "before_relaxing": {"symbols": ["Se", "Pt", "Te"], "cell": [[3.6608, 0.0, 0.0], [-1.8304, 3.170346, 0.0], [0.0, 0.0, 17.188142]], "positions": [[-0.0, 2.113564, 7.0], [0.0, 0.0, 8.444454], [1.8304, 1.056782, 10.188142]]}, "relaxed": {"symbols": ["Se", "Pt", "Te"], "cell": [[3.832608, 0.0, 0.0], [-1.916304, 3.319136, 0.0], [0.0, 0.0, 16.727501]], "positions": [[-0.0, 2.212757, 7.0], [-0.0, 0.0, 8.309944], [1.916304, 1.106379, 9.727501]]}}, "alignment": "type II, with electrons in PtTeSe and holes in Mo₀.₇₅W₀.₂₅Te₂, 0.73 eV apart", "barriers_from_first_into_second_eV": {"electron": -0.593, "hole": 0.397}, "stack": {"principal_strains": [[-0.0124, -0.0124], [0.0129, 0.0129]], "spacing_A": 3.573, "rigid_binding_meV_per_A2": 16.76, "rise_of_second_sheet_by_the_dipole_eV": 0.328, "before_relaxing": {"symbols": ["Te", "Mo", "Te", "Te", "Mo", "Te", "Te", "Mo", "Te", "Te", "W", "Te", "Te", "Mo", "Te", "Te", "Mo", "Te", "Te", "Mo", "Te", "Te", "W", "Te", "Te", "Mo", "Te", "Te", "Mo", "Te", "Te", "Mo", "Te", "Te", "W", "Te", "Te", "Mo", "Te", "Te", "Mo", "Te", "Te", "Mo", "Te", "Te", "W", "Te", "Se", "Pt", "Te", "Se", "Pt", "Te", "Se", "Pt", "Te", "Se", "Pt", "Te", "Se", "Pt", "Te", "Se", "Pt", "Te", "Se", "Pt", "Te", "Se", "Pt", "Te", "Se", "Pt", "Te", "Se", "Pt", "Te", "Se", "Pt", "Te", "Se", "Pt", "Te", "Se", "Pt", "Te"], "cell": [[13.996236, 0.0, 0.0], [-6.998118, 12.121096, 0.0], [0.0, 0.0, 23.75115]], "positions": [[-0.000794, 2.019725, 7.001864], [-3.496481, 6.059061, 8.797324], [-0.000794, 2.019725, 10.592785], [-1.749529, 5.050456, 7.0], [-1.74953, 3.03325, 8.797324], [-1.749529, 5.050456, 10.594649], [3.499853, 2.019725, 7.001864], [-0.002577, 6.059061, 8.797324], [3.499853, 2.019725, 10.592785], [1.74953, 5.051373, 7.001864], [1.74953, 3.030274, 8.797324], [1.74953, 5.051373, 10.592785], [-3.499853, 8.080273, 7.001864], [-6.995541, 12.119609, 8.797324], [-3.499853, 8.080273, 10.592785], [-5.248589, 11.111004, 7.0], [-5.248589, 9.093798, 8.797324], [-5.248589, 11.111004, 10.594649], [0.000793, 8.080273, 7.001864], [-3.501637, 12.119609, 8.797324], [0.000793, 8.080273, 10.592785], [-1.749529, 11.111921, 7.001864], [-1.749529, 9.090822, 8.797324], [-1.749529, 11.111921, 10.592785], [6.997324, 2.019725, 7.001864], [3.501636, 6.059061, 8.797324], [6.997324, 2.019725, 10.592785], [5.248588, 5.050456, 7.0], [5.248588, 3.03325, 8.797324], [5.248588, 5.050456, 10.594649], [10.49797, 2.019725, 7.001864], [6.99554, 6.059061, 8.797324], [10.49797, 2.019725, 10.592785], [8.747648, 5.051373, 7.001864], [8.747648, 3.030274, 8.797324], [8.747648, 5.051373, 10.592785], [3.498265, 8.080273, 7.001864], [0.002577, 12.119609, 8.797324], [3.498265, 8.080273, 10.592785], [1.749529, 11.111004, 7.0], [1.749529, 9.093798, 8.797324], [1.749529, 11.111004, 10.594649], [6.998911, 8.080273, 7.001864], [3.496481, 12.119609, 8.797324], [6.998911, 8.080273, 10.592785], [5.248589, 11.111921, 7.001864], [5.248589, 9.090822, 8.797324], [5.248589, 11.111921, 10.592785], [7.846435, 6.385947, 14.023649], [8.384751, 8.561528, 15.333593], [6.231484, 7.939933, 16.75115], [8.923068, 2.656379, 14.023649], [9.461385, 4.83196, 15.333593], [7.308118, 4.210365, 16.75115], [3.001584, 11.047907, 14.023649], [10.538018, 1.102392, 15.333593], [8.384751, 0.480797, 16.75115], [4.078217, 7.318339, 14.023649], [4.616534, 9.49392, 15.333593], [2.463267, 8.872325, 16.75115], [5.154851, 3.588771, 14.023649], [5.693167, 5.764352, 15.333593], [3.5399, 5.142757, 16.75115], [-0.766634, 11.980299, 14.023649], [6.769801, 2.034784, 15.333593], [4.616534, 1.413189, 16.75115], [0.31, 8.250731, 14.023649], [0.848316, 10.426312, 15.333593], [-1.304951, 9.804717, 16.75115], [1.386633, 4.521163, 14.023649], [1.92495, 6.696744, 15.333593], [-0.228317, 6.075149, 16.75115], [2.463267, 0.791595, 14.023649], [3.001584, 2.967176, 15.333593], [0.848317, 2.345581, 16.75115], [-3.458218, 9.183123, 14.023649], [-2.919901, 11.358704, 15.333593], [-5.073168, 10.737109, 16.75115], [-2.381584, 5.453555, 14.023649], [-1.843267, 7.629136, 15.333593], [9.999701, 7.007541, 16.75115], [12.691285, 1.723987, 14.023649], [-0.766634, 3.899568, 15.333593], [11.076335, 3.277973, 16.75115], [6.769801, 10.115515, 14.023649], [0.31, 0.17, 15.333593], [5.15485, 11.669501, 16.75115]]}, "relaxed": {"symbols": ["Te", "Mo", "Te", "Te", "Mo", "Te", "Te", "Mo", "Te", "Te", "W", "Te", "Te", "Mo", "Te", "Te", "Mo", "Te", "Te", "Mo", "Te", "Te", "W", "Te", "Te", "Mo", "Te", "Te", "Mo", "Te", "Te", "Mo", "Te", "Te", "W", "Te", "Te", "Mo", "Te", "Te", "Mo", "Te", "Te", "Mo", "Te", "Te", "W", "Te", "Se", "Pt", "Te", "Se", "Pt", "Te", "Se", "Pt", "Te", "Se", "Pt", "Te", "Se", "Pt", "Te", "Se", "Pt", "Te", "Se", "Pt", "Te", "Se", "Pt", "Te", "Se", "Pt", "Te", "Se", "Pt", "Te", "Se", "Pt", "Te", "Se", "Pt", "Te", "Se", "Pt", "Te"], "cell": [[13.996236, 0.0, 0.0], [-6.998118, 12.121096, 0.0], [0.0, 0.0, 23.887464]], "positions": [[-0.00128, 2.018108, 7.00442], [-3.49569, 6.05575, 8.814604], [0.003171, 2.021153, 10.631265], [-1.749961, 5.049034, 7.0], [-1.748148, 3.02987, 8.815283], [-1.743823, 5.046312, 10.623278], [3.501802, 2.019091, 7.004938], [-0.001909, 6.057829, 8.808538], [3.504474, 2.022963, 10.634865], [1.750881, 5.052248, 7.0022], [1.751765, 3.030722, 8.817378], [1.753863, 5.059067, 10.619888], [-3.502133, 8.079163, 7.003751], [-6.994964, 12.118799, 8.819553], [-3.500724, 8.071708, 10.627717], [-5.248831, 11.110927, 7.003098], [-5.249072, 9.09364, 8.818782], [-5.247818, 11.109797, 10.638529], [0.001294, 8.080218, 7.001474], [-3.503585, 12.120409, 8.818627], [-0.00142, 8.077109, 10.615845], [-1.750489, 11.114118, 7.004104], [-1.752663, 9.09077, 8.814527], [-1.753369, 11.110643, 10.631256], [6.996049, 2.019414, 7.005493], [3.504642, 6.062104, 8.813101], [6.994745, 2.01928, 10.638934], [5.249902, 5.050526, 7.002108], [5.249408, 3.03543, 8.818777], [5.250013, 5.054972, 10.635811], [10.498634, 2.018353, 7.005063], [6.997364, 6.059601, 8.818661], [10.500242, 2.017553, 10.635724], [8.747328, 5.051757, 7.005014], [8.747941, 3.028381, 8.821423], [8.750419, 5.048782, 10.635668], [3.497941, 8.080718, 7.003152], [-0.000524, 12.120216, 8.817325], [3.491865, 8.084535, 10.625261], [1.748995, 11.112305, 7.001646], [1.747835, 9.096039, 8.811772], [1.741842, 11.111621, 10.632437], [7.000255, 8.079691, 7.005329], [3.495127, 12.118694, 8.818665], [6.9997, 8.07866, 10.636054], [5.248683, 11.113544, 7.005479], [5.249463, 9.092416, 8.820411], [5.246041, 11.115125, 10.636042], [7.845735, 6.385183, 14.201555], [8.382847, 8.562059, 15.48948], [6.232336, 7.93792, 16.88267], [8.920264, 2.65754, 14.200051], [9.459569, 4.831897, 15.492861], [7.307436, 4.208761, 16.887464], [3.006148, 11.047057, 14.203663], [10.538308, 1.103679, 15.491489], [8.384309, 0.482903, 16.88632], [4.08388, 7.310267, 14.207073], [4.61726, 9.49418, 15.490027], [2.463812, 8.872265, 16.882737], [5.155922, 3.584052, 14.200584], [5.693324, 5.763703, 15.491452], [3.541853, 5.140745, 16.88438], [-0.761849, 11.985563, 14.203453], [6.770591, 2.035364, 15.49162], [4.618518, 1.414481, 16.885498], [0.314808, 8.253726, 14.214489], [0.84934, 10.428485, 15.493656], [-1.304375, 9.806672, 16.88348], [1.38247, 4.515087, 14.21181], [1.925796, 6.696727, 15.49462], [-0.22936, 6.075272, 16.882776], [2.462042, 0.792172, 14.200315], [3.002805, 2.96455, 15.491581], [0.848128, 2.345453, 16.882247], [-3.457215, 9.191437, 14.204756], [-2.921081, 11.359087, 15.49053], [-5.072494, 10.737784, 16.881074], [-2.389457, 5.457312, 14.209886], [-1.845105, 7.629979, 15.493758], [-3.997197, 7.007397, 16.883378], [12.684246, 1.722845, 14.20315], [-0.767037, 3.898224, 15.493308], [11.073693, 3.277857, 16.884975], [6.771261, 10.114661, 14.199672], [0.311015, 0.169753, 15.48823], [5.153812, 11.66953, 16.881751]]}}, "run_times": ["r²SCAN+rVV10 relaxation of a free sheet in VASP, on 5×5 k-points (12 atoms): 1,678 s on 16 vCPUs (AMD EPYC).", "r²SCAN and HSE06 bands of a free sheet in VASP, on 6×6 k-points (12 atoms): 240 s on 60 vCPUs (AMD EPYC).", "r²SCAN bands of a free sheet with spin–orbit coupling in VASP, on 6×6 k-points (12 atoms): 184 s on 60 vCPUs (Intel Xeon).", "r²SCAN+rVV10 relaxation of a free sheet in VASP, on 8×8 k-points (3 atoms): 278 s on 16 vCPUs (AMD EPYC).", "r²SCAN and HSE06 bands of a free sheet in VASP, on 12×12 k-points (3 atoms): 87 s on 16 vCPUs (Intel Xeon).", "r²SCAN bands of a free sheet with spin–orbit coupling in VASP, on 24×24 k-points (3 atoms): 518 s on 16 vCPUs (AMD EPYC).", "r²SCAN+rVV10 search for the stack's spacing in VASP, on 2×2 k-points (87 atoms): 2,961 s on 60 vCPUs (AMD EPYC).", "r²SCAN+rVV10 relaxation of the stack in VASP, on 2×2 k-points (87 atoms): 1,943 s on 60 vCPUs (Intel Xeon).", "r²SCAN+rVV10 energy and dipole of the stack in VASP, on 2×2 k-points (87 atoms): 1,400 s on 60 vCPUs (AMD EPYC).", "r²SCAN+rVV10 energy and dipole of the stack's lower sheet in VASP, on 2×2 k-points (48 atoms): 684 s on 60 vCPUs (Intel Xeon).", "r²SCAN+rVV10 energy and dipole of the stack's upper sheet in VASP, on 2×2 k-points (39 atoms): 610 s on 60 vCPUs (AMD EPYC)."]}